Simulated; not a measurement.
{"formula": "Ga5P3Te2S", "space_group": "Pmm2", "property": "relaxed structure and formation energy", "method": {"name": "r²SCAN", "program": "dft", "known_error": "On compounds other than oxides and halides in our tests, it missed measured formation enthalpies by 0.06 eV per atom and volumes by 1.6% on average. Its competing phases and elements may have used any of our builds. Put on one zero, their energies agreed within 0.13 meV per atom in nine of ten, but about one magnetic run in fifty ended in another state."}, "notes": ["A learned potential took the relaxation's first steps, and DFT finished it. No distortion of lower symmetry was looked for, except any that an order of spins or orbitals brings, so the crystal may be unstable against one.", "The values with spin–orbit coupling rest on a further run, with no atom moved. All the others leave it out.", "The hull is built from a list of measured and predicted phases of these elements, in the same method. Most of those were relaxed by a learned potential and then loosely by DFT, which in a few left the potential's cell as it was.", "A label such as Ga1 counts that element's sites, in the structure's order.", "Our list of phases has no other structure of this formula, so none was compared."], "caution": "Some of these results are doubtful; see the notes after them.", "structure": {"cell": {"a": 3.966, "b": 11.694, "c": 5.599}, "sites": [["Ga", "1a", 0, 0, 0], ["Ga", "2g", 0, 0.3396, 0.0405], ["Ga", "2h", 0.5, 0.1565, 0.4978], ["P", "1c", 0.5, 0, 0.7597], ["P", "2g", 0, 0.1634, 0.2579], ["Te", "2h", 0.5, 0.3485, 0.7338], ["S", "1b", 0, 0.5, 0.2634]], "relaxed_in": "r²SCAN", "before_relaxation": {"source": "a calculated one, made by putting other elements into a structure from the Materials Project or the Crystallography Open Database and relaxing it with the learned potential PET-OMat", "space_group": "Pmm2", "cell": {"a": 3.997, "b": 11.785, "c": 5.665}, "sites": [["Ga", "1a", 0, 0, 0], ["Ga", "2g", 0, 0.3403, 0.0403], ["Ga", "2h", 0.5, 0.1567, 0.4978], ["P", "1c", 0.5, 0, 0.7592], ["P", "2g", 0, 0.1637, 0.2572], ["Te", "2h", 0.5, 0.3502, 0.7325], ["S", "1b", 0, 0.5, 0.2656]]}}, "values": {"formation_energy_eV_per_atom": -0.491, "energy_above_hull_meV_per_atom": 46, "cohesive_energy_eV_per_atom": 3.39, "band_gap_eV": 1.17, "gap_is_direct": false, "least_direct_gap_eV": 1.34, "density_g_per_cm3": 4.66, "volume_Å3_per_atom": 23.6, "magnetic_order": "none", "formation_energy_with_spin_orbit_eV_per_atom": -0.488, "band_gap_with_spin_orbit_eV": 1.09, "least_direct_gap_with_spin_orbit_eV": 1.25, "dimensions_of_bonding": 3, "is_polar": true, "nearest_neighbours_Å": {"Ga–S": 2.25, "Ga–P": 2.34, "Ga–Te": 2.61}, "neighbours": {"Ga1": "4 P at 2.40 Å [GaP₄ tetrahedron]", "Ga2": "1 S at 2.25 Å, 1 P at 2.39 Å and 2 Te at 2.63 Å [GaSPTe₂ tetrahedron, angles 98 to 116°]", "Ga3": "3 P (1 at 2.34 and 2 at 2.40 Å) and 1 Te at 2.61 Å [GaP₃Te tetrahedron, angles 105 to 112°]", "P1 and P2": "4 Ga at 2.34 to 2.40 Å", "Te": "3 Ga (1 at 2.61 and 2 at 2.63 Å)", "S": "2 Ga at 2.25 Å (113° apart)"}, "shortest_distances_of_other_pairs_Å": {"Ga–Ga": 3.66}, "lowest_mixture_of_other_formulas": [{"formula": "GaP", "space_group": "F-43m", "share_of_atoms": 0.545, "formation_energy_eV_per_atom": -0.526, "structure_is_from": "the Materials Project"}, {"formula": "Ga2Te3", "space_group": "Cc", "share_of_atoms": 0.227, "formation_energy_eV_per_atom": -0.403, "structure_is_from": "the Materials Project"}, {"formula": "Ga2TeS2", "space_group": "I4_1md", "share_of_atoms": 0.227, "formation_energy_eV_per_atom": -0.698, "structure_is_from": "the Materials Project"}], "energy_above_that_mixture_meV_per_atom": 46}, "notes_on_the_results": {"notes": ["Through its 4 P, Ga1 shares corners with 12 Ga (Ga–P–Ga 108 to 112°). Through its 1 P, 2 Te and 1 S, Ga2 shares corners with 8 Ga (Ga–S/P/Te–Ga 98 to 113°). Through its 3 P and 1 Te, Ga3 shares corners with 11 Ga (Ga–P/Te–Ga 103 to 112°).", "The formation energy is relative to α-Ga, black P (measured enthalpies usually start from red P or else from white P, which lies higher), trigonal Te and orthorhombic S₈.", "No moments survive from a start with parallel spins.", "The band gap is indirect, from the zone-boundary point k = (0, 0.5, 0) to the zone-boundary point k = (0.5, 0, 0.5). The least direct gap lies at Γ. Here k is in the reciprocal axes of the conventional cell.", "Without spin–orbit coupling, a narrow gap in r²SCAN of a compound of Sb, Te, Hg or Tl can be too wide as well as too narrow."]}, "run_times": {"relaxation_and_ground_state": ["The learned potential PET-MAD, first guess at the structure, which DFT may not use (11 atoms): 14 s on 4 vCPUs (Intel Xeon).", "r²SCAN single point, 3 runs (11 atoms): from 9 s (24 k-points) to 29 s (140 k-points) on 4 vCPUs (AMD EPYC), summing to 58 s.", "r²SCAN relaxation (11 atoms, 32 k-points, 5 steps): 33 s on 4 vCPUs (AMD EPYC).", "r²SCAN single point with band energies (11 atoms, 32 k-points, bands at 80 k-points): 12 s on 16 vCPUs (AMD EPYC).", "r²SCAN single point with band energies (11 atoms, 32 k-points, bands at 45 k-points): 25 s on 4 vCPUs (AMD EPYC).", "r²SCAN+SOC single point with band energies (11 atoms, 24 k-points, bands at 12 k-points): 17 s on 16 vCPUs (AMD EPYC).", "Together these used 16 vCPU-minutes."]}}